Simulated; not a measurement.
{"what": "Modifying a surface, as before an etch: added H, on bare Au(100)", "coverage": "16 H atoms in the cell, which is 11.9 per nm², or 1 for each (1×1) cell of the unreconstructed face", "series": "The coverage changes, through 1, 4, 8, 12, 16, 24 and 32 in the cell.", "method": "Plane-wave PAW DFT in our DFT code, with a smooth cutoff centred on 570 eV, a Γ-centred 3×3 mesh, a dipole correction, and Gaussian smearing of 0.2 eV, extrapolated to zero. Slabs and gases were relaxed in r²SCAN+rVV10. RPBE and rev-vdW-DF2 are single points on the r²SCAN+rVV10 structures and lattice, and of those only rev-vdW-DF2 has dispersion. The cell keeps the untreated lattice, so a modified layer can be strained. Energies have no zero-point, thermal or spin–orbit terms, and none is a barrier. Each slab's energy had a search for lower electronic states, spin-polarised ones included. Each gas is the lowest of a few shapes, in each functional's own lowest spin, which needn't be the measured ground state.", "starting_surface": "Au₈₀, over 134.5 Å². The slab was cut from the bulk crystal, with 5 atomic layers. The lowest 2 are held at the bulk's places. It lacks any reconstruction that needs a larger cell or another number of atoms, which the real clean face can have.", "search": "Basin hopping with short anneals, on the learned potentials PET-MAD-XS and PET-MAD-S (1.6), which have no spin, tried 41,737 structures, with the added atoms on the surface, in its bonds and beneath it. From the lowest, 200 more were tried on another learned potential. In at least one round the lowest there didn't count, as part of its layer had come off or stood too high. The lowest structures on like materials and with other added elements were also tried here, first on a learned potential. The surface's own atoms could move, but none was added or lost. A structure didn't count if a molecule had come off (but for a hydride that hydrogen bonds hold), if two like added atoms had bonded, if one lay among the held atoms, or if it stood over 6 Å above the starting top. DFT calculated 20 of them and relaxed 4, with PET-MAD-S choosing the optimiser's steps. DFT ranked them without spin, apart from the few that had a search for lower states. The lowest in this cell needn't be the real surface's form, nor one that it can reach.", "known_errors": "This kind's check against measurements passed for structures, and missed for energies and levels. In r²SCAN+rVV10, 25 bond lengths of adatoms on metals, Si and Ge were off by a mean 1.3% (0.03 Å), and the commonest site was right in all 30 layers, though for I on Ni(100) the lowest structure was a rebuilt one, and not the measured overlayer. It overbound H, O, Cl and I on metals by a mean 12% of the bond to the free atom (0.41 eV in 14 cases, against a mark of 8%), and by 28% in the four with a halogen. On those 14, rev-vdW-DF2 erred by 12% and RPBE by 5%. They take the lowest calculated coverage, which can be below the measured one. In r²SCAN+rVV10, eight changes of a work function, ionisation energy or electron affinity were off by a mean 38% (0.51 eV, against a mark of 25%), and 11 of 12 measured signs were right. The largest error was 87% (2.6 eV), for O on diamond, where the search found a rebuilt layer that the real surface needn't have. Against nine measured enthalpies of reactions among main-group gases, the bare electronic energies were off by a mean 2% (0.16 eV) in r²SCAN+rVV10, 8% in RPBE, 5% in rev-vdW-DF2 and 2% in HSE06. Against four of tungsten's fluorides, which also lack spin–orbit coupling, r²SCAN+rVV10 overbound by a mean 7% (0.9 eV). Removal energies haven't been checked against measurements, and aren't etch rates. They can jump by several eV between coverages, with how well the hole heals. Of about 1,600 whose remaining atoms another calculation also reached, a fifth were over 10% lower with the rest in its lowest known form. RPBE's removal energies can be far below the others'. In one test each on Si, TiN and HfO₂, relaxing the slabs in RPBE at its own volume raised them by 1, 5 and 19% (up to 0.65 eV), which closed under a fifth of that difference. A second search, twice as hard and from another seed, ended over 0.05 eV a cell above or below the first in 3 of 78 plain overlayers, and in 33 of 76 rebuilt layers. Those 33 differed by a median 3% of the mean reaction energy (0.04 eV), and four by over 10%. On the same structures and one k-point, VASP differed from our DFT code by a mean 0.7% in both 173 reaction energies (0.01 eV) and 100 removal energies (0.03 eV).", "lowest_structure_in_r²SCAN+rVV10": "The added atoms lie on the surface, and break none of its back bonds.", "reaction_energies_eV (negative is downhill)": [{"reaction": "1/2 H₂(g) → H(surface)", "mean_from_the_starting_surface": {"r²SCAN+rVV10": 0.05, "RPBE": 0.31, "rev-vdW-DF2": 0.14}, "methods_on_its_sign": "they agree", "mean_from_12_to_16_in_the_cell": {"r²SCAN+rVV10": 0.13, "RPBE": 0.43, "rev-vdW-DF2": 0.23}}, {"reaction": "H(g) → H(surface)", "mean_from_the_starting_surface": {"r²SCAN+rVV10": -2.28, "RPBE": -1.98, "rev-vdW-DF2": -2.28}, "methods_on_its_sign": "they agree"}], "taking_off_an_atom": {"about": "The energy to take one atom of the surface into the gas, alone or with ligands from within 5 Å. PET-MAD-S ranked up to 12 unlike atoms that have enough within that reach, mostly with only their own and the nearest others, and DFT relaxed what the easiest of those left behind. That had no further search, so each value is an upper bound on its reaction's energy in this cell. A lone atom was taken from a modified site. Bonds and moves are net changes, since a like atom can drop into the hole. Only these products were tried.", "from_this_surface": [{"leaves_as": "Au(g)", "its_unpaired_electrons_in_r²SCAN+rVV10": 1, "energy_eV": {"r²SCAN+rVV10": 4.61, "RPBE": 2.82, "rev-vdW-DF2": 4.0}, "methods_on_the_sign": "they agree", "bonds_cut": {"Au–Au": 8, "Au–H": 2}, "atoms_tried": 1, "largest_move_of_the_rest_Å": 0.46}, {"leaves_as": "AuH(g)", "its_unpaired_electrons_in_r²SCAN+rVV10": 0, "energy_eV": {"r²SCAN+rVV10": 3.09, "RPBE": 1.26, "rev-vdW-DF2": 2.51}, "methods_on_the_sign": "they agree", "bonds_cut": {"Au–Au": 8, "Au–H": 2}, "its_ligands": "It had 1 of its 1 ligand already.", "atoms_tried": 1, "largest_move_of_the_rest_Å": 0.42}], "from_the_starting_surface": [{"leaves_as": "Au(g)", "its_unpaired_electrons_in_r²SCAN+rVV10": 1, "energy_eV": {"r²SCAN+rVV10": 4.23, "RPBE": 2.85, "rev-vdW-DF2": 3.81}, "methods_on_the_sign": "they agree", "bonds_cut": {"Au–Au": 8}, "atoms_tried": 1, "largest_move_of_the_rest_Å": 0.12}]}, "the_modified_layer": {"about": "All in r²SCAN+rVV10, as means over each group. For the surface's own atoms, two numbers are the values before and after the modification. Bonds are judged by distance. A back bond joins two of the starting surface's atoms, other than H and terminal groups, and counts as broken once it's 25% longer or another atom has gone into it. ICOHP (more negative for a stronger covalent bond, and not a bond energy) and the bond order ICOBI come from our DFT code's own, still provisional projection, and compare only between bonds of the same elements. Bader's charges are left out where their basins are in doubt. Löwdin's depend on the projection, and show only trends.", "added_atoms": [{"atoms": "16 H, bonded to 2 Au", "height_over_those_Å": 1.0, "Bader_charge_e": -0.06, "Löwdin_charge_e": -0.24, "H–Au": {"length_Å": 1.763, "ICOHP_eV": -2.04, "ICOBI": 0.29}}], "lowest_and_highest_added_atom_over_the_starting_top_Å": [1.06, 1.06], "mean_distance_to_the_nearest_like_added_atom_Å": {"H": 2.9}, "the_surface's_atoms": [{"atoms": "16 Au, bonded to 2 H of the added atoms", "rise_Å": 0.06, "Bader_charge_e": [-0.05, 0.07], "change_of_Löwdin_charge_e": 0.32, "back_bonds_an_atom": {"before": 8.0, "kept": 8.0}, "kept_back_bonds": {"to": "Au", "length_Å": [2.891, 2.917], "ICOHP_eV": [-0.71, -0.56], "ICOBI": [0.116, 0.084]}}], "broken_back_bonds_in_the_cell": 0}, "levels_eV": {"work_function_before_and_after": {"r²SCAN+rVV10": [5.12, 5.3], "RPBE": [4.85, 5.02], "rev-vdW-DF2": [5.31, 5.35]}, "its_change": {"r²SCAN+rVV10": 0.18, "RPBE": 0.17, "rev-vdW-DF2": 0.04}}, "other_structures": {"others_that_r²SCAN+rVV10_relaxed_to_within_0.01_to_0.2_eV_a_cell": 0, "some_with_other_sites_or_bonds (which needn't be the next lowest)": [{"r²SCAN+rVV10_energy_above_this_one_eV_a_cell": 0.41, "added_atoms": "16 H bonded to 2 Au. Broken bonds of the surface's own: 16."}]}, "structure": {"about": "Relaxed in r²SCAN+rVV10, in Cartesian Å, and without its 48 deepest atoms.", "cell": [[11.597, 0.0, 0.0], [0.0, 11.597, 0.0], [0.0, 0.0, 28.0]], "added": ["H 10.14 0.00 11.24", "H 1.45 0.00 11.24", "H 10.14 8.70 11.24", "H 4.34 5.80 11.24", "H 10.14 2.90 11.24", "H 1.45 2.90 11.24", "H 7.24 5.80 11.24", "H 10.14 5.80 11.24", "H 7.24 8.70 11.24", "H 7.25 0.00 11.24", "H 4.34 2.90 11.24", "H 4.34 8.70 11.24", "H 1.44 8.70 11.24", "H 1.44 5.80 11.24", "H 7.24 2.90 11.24", "H 4.35 0.00 11.24"], "others": ["Au 4.35 7.25 10.24", "Au 1.45 1.45 10.24", "Au 10.14 7.25 10.24", "Au 10.14 1.45 10.24", "Au 4.35 1.45 10.24", "Au 7.24 7.25 10.24", "Au 10.14 10.15 10.24", "Au 1.45 7.25 10.24", "Au 7.25 10.15 10.24", "Au 10.14 4.35 10.24", "Au 7.24 4.35 10.24", "Au 1.45 10.15 10.24", "Au 7.24 1.45 10.24", "Au 1.45 4.35 10.24", "Au 4.35 4.35 10.24", "Au 4.35 10.15 10.24", "Au 8.70 8.70 8.14", "Au 11.59 5.80 8.14", "Au 5.80 8.70 8.14", "Au 8.70 5.80 8.14", "Au 11.59 8.70 8.14", "Au 8.70 2.90 8.14", "Au 11.59 2.90 8.14", "Au 5.80 5.80 8.14", "Au 2.90 5.80 8.14", "Au 2.90 8.70 8.14", "Au 5.80 2.90 8.14", "Au 11.59 0.00 8.14", "Au 2.90 0.00 8.14", "Au 8.70 0.00 8.14", "Au 5.80 0.00 8.14", "Au 2.90 2.90 8.14"]}, "run_times": ["r²SCAN+rVV10 relaxation of the starting surface in our DFT code, with other functionals' single points (80 atoms): 1,830 s on 16 vCPUs (AMD EPYC).", "r²SCAN+rVV10 relaxations of a gas in our DFT code, with other functionals' single points, 4 runs (1 to 2 atoms): 29 to 249 s each on 8 vCPUs (AMD EPYC, AMD EPYC 9755).", "relaxations with the treatment undone, on the learned potential PET-MAD-S (1.6): 20 s on 32 vCPUs (Intel Xeon Platinum 8488C).", "r²SCAN+rVV10 relaxations of the surfaces that products leave behind, in our DFT code, with other functionals' single points, 2 runs (79 to 94 atoms): 999 to 3,886 s each on 32 vCPUs (AMD EPYC, Intel Xeon 6975P-C).", "basin hopping on the learned potentials PET-MAD-XS and PET-MAD-S (1.6), 2 runs (96 atoms): 1,940 to 3,254 s each on 16 vCPUs (AMD EPYC).", "random changes to structures, with no calculation: 5 s on 4 vCPUs (AMD EPYC).", "relaxations with a learned potential, and not DFT, 3 runs (96 atoms): 2 to 7 s each on one shared H100.", "r²SCAN+rVV10 relaxations of a coverage's candidates in our DFT code, with other functionals' single points (96 atoms): 3,021 s on 32 vCPUs (AMD EPYC)."]}